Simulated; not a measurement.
{"formula": "Rb2Tl3PuO6", "space_group": "C2/m", "property": "relaxed structure and formation energy", "method": {"name": "r²SCAN+U (U = 1 eV on Pu)", "program": "dft", "known_error": "On 18 oxides and halides of Np and Pu in our tests, each left out of the fit of its elements' energies, it missed measured formation enthalpies by 0.04 eV per atom on average, but, partly against estimated enthalpies, it put some halides 0.05 to 0.27 too low."}, "notes": ["A learned potential took the relaxation's first steps, and DFT finished it. No distortion of lower symmetry was looked for, except any that an order of spins or orbitals brings, so the crystal may be unstable against one.", "The values with spin–orbit coupling rest on a further run, with no atom moved and the spins started along c. All the others leave it out.", "The hull is built from a list of measured and predicted phases of these elements, in the same method. Most of those were relaxed by a learned potential and then loosely by DFT, which in a few left the potential's cell as it was.", "The energies of the metals with a U, and of O₂, F₂ and Cl₂, each have a shift that is fitted to measured formation enthalpies.", "The density takes Pu's mass number as 244.", "A label such as Tl1 counts that element's sites, in the structure's order.", "The formation energy is relative to bcc Rb, hcp Tl, Pu's fitted energy and O₂'s fitted energy.", "Our list of phases has no other structure of this formula, so none was compared.", "The moments on plutonium are the spins alone, without the orbital moment, which opposes the spin and is usually as large or larger. The real moments on plutonium, and their order, may be quite different, or they may vanish.", "Plutonium has no stable isotope, so this crystal is radioactive.", "Its gap is called direct or indirect in the zone of the magnetic cell, which is twice as large as the crystal's primitive cell and folds its bands.", "The formation energy isn't corrected for spin–orbit coupling.", "In our tests on NpO₂ and PuO₂, the gap in r²SCAN+U was 0.9 to 1.4 eV too narrow (against the measured gaps in McCleskey et al., J. Appl. Phys. 113, 013515, 2013).", "With spin–orbit coupling a gap in r²SCAN+U is usually too narrow, so it needn't be nearer the real one than the gap without.", "r²SCAN+U can choose the wrong magnetic order, or give one to a crystal that really has none."], "caution": "Some of these results are doubtful; see the notes after them.", "structure": {"cell": {"a": 6.752, "b": 12.044, "c": 6.355, "beta": 108.85}, "sites": [["Rb", "4g", 0, 0.1716, 0], ["Tl", "2c", 0, 0, 0.5], ["Tl", "4h", 0, 0.3516, 0.5], ["Pu", "2b", 0, 0.5, 0], ["O", "4i", 0.3278, 0, 0.2387], ["O", "8j", 0.1839, 0.3864, 0.1757]], "relaxed_in": "r²SCAN+U (U = 1 eV on Pu)", "before_relaxation": {"source": "a calculated one from the Alexandria database", "space_group": "C2/m", "cell": {"a": 6.814, "b": 12.279, "c": 6.468, "beta": 108.98}, "sites": [["Rb", "4g", 0, 0.1721, 0], ["Tl", "2c", 0, 0, 0.5], ["Tl", "4h", 0, 0.3542, 0.5], ["Pu", "2b", 0, 0.5, 0], ["O", "4i", 0.3268, 0, 0.2289], ["O", "8j", 0.1845, 0.3865, 0.1776]]}}, "values": {"formation_energy_eV_per_atom": -1.695, "energy_above_hull_meV_per_atom": 49, "band_gap_eV": 1.56, "gap_is_direct": true, "least_direct_gap_eV": 1.56, "density_g_per_cm3": 7.63, "volume_Å3_per_atom": 20.38, "magnetic_order": "antiferromagnetic", "kind_of_order_is_decided_in_this_method": false, "net_moment_μB_per_formula_unit": 0.0, "band_gap_with_spin_orbit_eV": 1.37, "dimensions_of_bonding": 3, "is_polar": false, "nearest_neighbours_Å": {"Pu–O": 1.94, "Tl–O": 2.46, "Rb–O": 2.8}, "neighbours": {"Rb": "6 O (2 at 2.80, 2 at 2.93 and 2 at 3.05 Å)", "Tl1": "6 O (4 at 2.80 and 2 at 3.17 Å)", "Tl2": "4 O (2 at 2.46 and 2 at 2.76 Å, the nearest two 87° apart) [TlO₄, all to one side, with angles of 67, 87, 100 and 163°]", "Pu": "6 O (4 at 1.94 and 2 at 2.19 Å) [PuO₆ octahedron, uneven bonds]", "O1": "1 Pu at 2.19 Å, 3 Tl (2 at 2.46 and 1 at 3.17 Å) and 2 Rb at 3.05 Å", "O2": "1 Pu at 1.94 Å, 2 Tl at 2.76 and 2.80 Å and 2 Rb at 2.80 and 2.93 Å"}, "shortest_distances_of_other_pairs_Å": {"Tl–Tl": 3.58, "Tl–Pu": 3.65, "Rb–Tl": 3.79, "Rb–Rb": 3.87, "Rb–Pu": 3.96}, "lowest_mixture_of_other_formulas": [{"formula": "Rb2PuO4", "space_group": "I4/mmm", "share_of_atoms": 0.583, "formation_energy_eV_per_atom": -2.441, "structure_is_from": "the Materials Project"}, {"formula": "Tl4O3", "space_group": "P2_1/m", "share_of_atoms": 0.292, "formation_energy_eV_per_atom": -0.791, "structure_is_from": "the Materials Project"}, {"formula": "Tl2O", "space_group": "R-3m", "share_of_atoms": 0.125, "formation_energy_eV_per_atom": -0.713, "structure_is_from": "the Materials Project"}], "energy_above_that_mixture_meV_per_atom": 49}, "notes_on_the_results": {"notes": ["The lowest orders that were compared lie within 1 meV per magnetic atom of each other, so in this method the crystal would order only below about 10 K, if at all, unless other pairs of spins couple more strongly.", "Through its 6 O, Tl1 shares edges with 4 Tl and 2 Pu, and corners with 2 Pu. Through its 4 O, Tl2 shares edges with 3 Tl and 2 Pu. Through its 6 O, Pu shares edges with 6 Tl, and corners with 2 Tl. That count leaves out Rb.", "The magnetic order is undecided, since the lowest states are too close to rank with confidence.", "The gap depends on the order: in r²SCAN+U and on the same k-points, another state, with a net moment of 1.0 μB per formula unit, has a gap that is 0.08 eV narrower.", "Occupations of the f shells' natural orbitals, out of 1 for each spin, with U = 1 eV on Pu: Pu, majority 0.99, 0.56, 0.55, 0.41, 0.25, 0.22, 0.20 and minority 0.42 × 2, 0.26, 0.22, 0.19, 0.18, 0.00. These 5f orbitals are found without spin–orbit coupling, which would mix them, so the real states are combinations of them.", "The electrons with a U may settle in several states, and this is the lowest that a search found in this cell."]}, "run_times": {"relaxation_and_ground_state": ["The learned potential PET-OMat, first guess at the structure, which DFT may not use (12 atoms): 13 s on 4 vCPUs (AMD EPYC).", "r²SCAN+U single point, 13 runs: from 15 s (12 atoms, 3×3×3 k-mesh, light settings) to 70 s (12 atoms, 36 k-points, spin-polarised) on 4 vCPUs (Intel Xeon), summing to 8.5 min.", "r²SCAN+U single point, 6 runs (spin-polarised): from 19 s (24 atoms, 18 k-points, light settings) to 64 s (24 atoms, 96 k-points) on 16 vCPUs (Intel Xeon), summing to 4.0 min.", "r²SCAN+U search for the lowest filling of the orbitals, 2 runs (spin-polarised, light settings): 36 s (24 atoms, 9 k-points) and 2.6 min (12 atoms, 12 k-points) on 4 vCPUs (Intel Xeon).", "r²SCAN+U relaxation (12 atoms, 36 k-points, spin-polarised, 9 steps): 94 s on 16 vCPUs (Intel Xeon).", "r²SCAN+U single point with band energies, 3 runs (24 atoms, spin-polarised): from 29 s (12 k-points, bands at 8 k-points) to 91 s (96 k-points, bands at 67 k-points) on 16 vCPUs (Intel Xeon), summing to 2.9 min.", "r²SCAN+U+SOC single point with band energies, 2 runs (24 atoms, 12 k-points): 93 s (bands at 8 k-points) and 12 min (with a search for the band edges over many further k-points) on 16 vCPUs (AMD EPYC).", "Together these used 6.6 vCPU-hours."]}}